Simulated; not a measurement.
{"formula": "V6AuAl5", "space_group": "Immm", "property": "magnetic moments under pressure", "method": {"name": "r²SCAN, from cells of slightly less and more volume with the shape and atoms relaxed, at 0 K", "program": "dft", "known_error": "In our tests of r²SCAN on three strongly magnetic metals, the net moment's fall with pressure was within 12% of the measured one in two of them, but three times too small in YFe₂, and in 29 crystals whose d ln m/d ln V was 1 or more, another meta-GGA found no magnetic order in half, and typically differed by a factor of two in the rest."}, "notes": ["r²SCAN can give V, Cr or Mn moments that are too large, or that the real metal lacks, and may then make it far too soft. In one test, on ten metals in which a third or more of the atoms were of those elements and had at least 1 μB, three bulk moduli were 24 to 43% below the measured ones, and the rest within 18%.", "The values leave out spin–orbit coupling.", "The remaining notes are on the crystal's structure and ground state.", "A non-collinear magnetic order, of which none was calculated, may be lower.", "r²SCAN can give a metal moments that are too large, or that the real one lacks, and can choose the wrong order.", "r²SCAN's large moments on V made several metals' volumes over 5% too large in our tests."], "values": {"log_moment_slope_with_log_volume": 1.68, "hydrostatic_bulk_modulus_GPa": 125}, "structure": {"cell": {"a": 4.067, "b": 8.146, "c": 10.688}, "sites": [["V", "4g", 0, 0.2685, 0], ["V", "8l", 0, 0.2391, 0.3291], ["Au", "2b", 0, 0.5, 0.5], ["Al", "2c", 0.5, 0.5, 0], ["Al", "4i", 0, 0, 0.1524], ["Al", "4j", 0.5, 0, 0.3252]], "relaxed_in": "r²SCAN", "starting_structure": "a calculated one from the Alexandria database"}, "ground_state": {"method": "r²SCAN", "program": "dft", "energy_above_hull_meV_per_atom": 0, "magnetic_order": "antiferromagnetic"}, "notes_on_the_results": {"notes": ["With 2% less and more volume (steps of 0.02 in ln V), and the shape and atoms relaxed, in the same magnetic order, the pressure changes by +2.61 and −2.39 GPa, which is a bulk modulus of 125 GPa. Each 1% of volume changes a by 0.36%, b by 0.31% and c by 0.34%.", "The integral of the spin density's size, which is 1.09 μB per atom, changes by −3.41% when squeezed and by +3.30% when stretched, so d ln m/d ln V is 1.68."]}, "run_times": {"this_property": ["r²SCAN relaxation in a fixed cell, 8 runs (12 atoms, 540 k-points, spin-polarised): from 30 s (1 step) to 51 s (3 steps) on 16 vCPUs (AMD EPYC), summing to 5.3 min."]}}